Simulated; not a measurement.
{"formula": "Sn5Se7", "space_group": "C2/m", "property": "electric field gradients and quadrupole couplings", "method": {"name": "r²SCAN+rVV10", "program": "dft", "known_error": "In our tests on 74 crystals, 83 quadrupole couplings of various elements lay typically 10% from the measured ones, and within 25% four times in five, though small ones can be far off."}, "notes": ["The gradients are for atoms at rest. Vzz is the tensor's principal value of largest size. A site's number counts its element's sites in the structure's order.", "Spin–orbit coupling is left out, which can move the gradients at and beside Sn. In our tests it moved some heavy elements' by next to nothing, and Bi's in Bi₂Se₃ by over half."], "caution": "Some of these results are doubtful; see the notes after them.", "values": {"sites": {"Sn1": {"Vzz_1e21_V_per_m2": -2.8, "asymmetry": 0.66}, "Sn2": {"Vzz_1e21_V_per_m2": 5.24, "asymmetry": 0.42}, "Sn3": {"Vzz_1e21_V_per_m2": -10.3, "asymmetry": 0.41}, "Se1": {"Vzz_1e21_V_per_m2": -32.7, "asymmetry": 0.43, "Vzz_axis": "at 89° to its shortest bond (to Sn)"}, "Se2": {"Vzz_1e21_V_per_m2": 12.2, "asymmetry": 0.35, "Vzz_axis": "towards a neighbouring Sn"}, "Se3": {"Vzz_1e21_V_per_m2": -5.98, "asymmetry": 0.87, "Vzz_axis": "at 37° to its shortest bond (to Sn)"}, "Se4": {"Vzz_1e21_V_per_m2": -9.58, "asymmetry": 0.82, "Vzz_axis": "at 74° to its shortest bond (to Sn)"}}}, "structure": {"cell": {"a": 13.224, "b": 4.012, "c": 12.471, "beta": 104.16}, "sites": [["Sn", "2a", 0, 0, 0], ["Sn", "4i", 0.1245, 0, 0.4388], ["Sn", "4i", 0.3349, 0, 0.1815], ["Se", "2d", 0, 0.5, 0.5], ["Se", "4i", 0.0131, 0, 0.7879], ["Se", "4i", 0.2697, 0, 0.6378], ["Se", "4i", 0.3524, 0, 0.9608]], "relaxed_in": "r²SCAN+rVV10", "starting_structure": "a calculated one from the Alexandria database"}, "ground_state": {"method": "r²SCAN+rVV10", "program": "dft", "energy_above_hull_meV_per_atom": 28, "magnetic_order": "none"}, "notes_on_the_results": {"notes": ["By Löwdin's projections, Se1's p orbital along the axis of Vzz holds 1.81 electrons, and the two across it 1.36 each on average; Se2's p orbital along the axis of Vzz holds 1.39 electrons, and the two across it 1.53 each on average; Se4's p orbital along the axis of Vzz holds 1.56 electrons, and the two across it 1.46 each on average. These counts move charge from anions to cations, so they compare only between sites with like neighbours, and to about 0.03 electron. They can explain a change of tens of percent in a gradient, but no smaller one.", "At Sn1, Sn2 and Sn3, a coarser mesh of k-points may change the gradient by up to a quarter, or by 0.04 × 10²¹ V/m² where it is small.", "Where the asymmetry is near 1, Vzz's sign and axis say little."]}, "run_times": {"this_property": ["r²SCAN+rVV10 single point with electric field gradients, 2 runs (12 atoms): 15 s (288 k-points) and 21 s (640 k-points) on 16 vCPUs.", "r²SCAN+rVV10 single point (12 atoms, 288 k-points): 32 s on 16 vCPUs (Intel Xeon).", "Together these used 18 vCPU-minutes."]}}